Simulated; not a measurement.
{"formula": "GdSI", "space_group": "Pmmn", "property": "one free layer's structure and bands, and the energy to peel it off the crystal", "method": {"name": "r²SCAN+rVV10, with HSE06 for the gap that is marked so", "program": "dft", "known_error": "Layers with moments or a Hubbard U are all but untested against measurement, and in our tests of r²SCAN+rVV10 on others its exfoliation energies lay within the wide scatter of measurements for three crystals and 35% under the one measurement for a fourth, the gaps of 11 monolayers were on average a fifth narrower than tunnelling spectra give on a substrate (which itself narrows them), and the ionisation energies of three dichalcogenides were within 0.15 eV of the usual values on a substrate, so that with the narrow gaps their affinities came out 0.4 to 0.6 eV too large, while wide-gap BN's ionisation energy was 1.5 eV too small. Those tests were all without HSE06."}, "notes": ["The gap is called direct or indirect in the zone of the layer's magnetic cell.", "Here k is in the reciprocal vectors of the layer's cell.", "The layer's other figures leave out spin–orbit coupling.", "The free layer keeps the order of spins that it has within the crystal, and no other was tried.", "The shortest contact between the crystal's layers is I–I.", "The layer was relaxed with about 14 Å of vacuum between its images, keeping its symmetry, and wasn't tested for distortions or unstable vibrations. Its cell is converged to about 0.3% by its stress, with any steps made between relaxations in fixed cells.", "The space group and the ground state are the bulk crystal's, as are the sizes of the errors in the later notes, though their warnings about the method hold for the layer too.", "The remaining notes are on the crystal's structure and ground state.", "The gap in r²SCAN+rVV10 is typically 20 to 30% too narrow, by our tests.", "With spin–orbit coupling a gap in r²SCAN+rVV10 is usually too narrow, so it needn't be nearer the real one than the gap without.", "r²SCAN+rVV10 can choose the wrong magnetic order, or give one to a crystal that really has none."], "caution": "Some of these results are doubtful; see the notes after them.", "values": {"exfoliation_energy_meV_per_Å2": 11.6, "exfoliation_energy_meV_per_atom": 44, "layer_band_gap_eV": 2.89, "layer_gap_is_direct": false, "layer_least_direct_gap_eV": 3.02, "layer_valence_top_at": "Γ", "layer_conduction_bottom_at": "a point near k = (0.32, 0.2)", "layer_band_gap_hse06_eV": 3.78, "layer_band_gap_with_spin_orbit_eV": 2.74, "layer_ionisation_energy_eV": 7.0, "layer_electron_affinity_eV": 4.1, "layer_magnetic_order": "antiferromagnetic", "layer_thickness_between_outermost_nuclei_Å": 6.77, "layer_strain_when_freed_percent": {"least": -0.3, "greatest": -0.1}, "layer_spacing_in_the_crystal_Å": 9.2, "shortest_contact_between_layers_Å": 4.22}, "structure": {"free_layer": {"layer_group_in_its_standard_setting": "pmmn", "cell": {"a": 6.826, "b": 6.826, "gamma": 103.51}, "columns": ["element", "x", "y", "height_Å", "moment_within_its_sphere_μB"], "atoms": [["Gd", 0.25, 0.5, -1.162, -6.96], ["Gd", 0.75, 0.0, -1.162, 6.96], ["Gd", 0.25, 0.0, 1.162, -6.96], ["Gd", 0.75, 0.5, 1.162, 6.96], ["S", 0.0, 0.75, -0.621, 0.0], ["S", 0.5, 0.25, -0.621, 0.0], ["S", 0.0, 0.25, 0.621, 0.0], ["S", 0.5, 0.75, 0.621, 0.0], ["I", 0.0, 0.25, -3.384, 0.0], ["I", 0.5, 0.75, -3.384, 0.0], ["I", 0.0, 0.75, 3.384, 0.0], ["I", 0.5, 0.25, 3.384, 0.0]], "relaxed_in": "r²SCAN+rVV10"}, "bulk_crystal": {"origin_choice": 2, "cell": {"a": 4.232, "b": 5.376, "c": 9.202}, "sites": [["Gd", "2a", 0.25, 0.25, 0.1248], ["S", "2b", 0.25, 0.75, 0.0688], ["I", "2b", 0.25, 0.75, 0.6346]], "relaxed_in": "r²SCAN+rVV10", "starting_structure": "a calculated one from the Materials Project"}}, "ground_state": {"method": "r²SCAN+rVV10", "program": "dft", "energy_above_hull_meV_per_atom": 14, "magnetic_order": "antiferromagnetic"}, "notes_on_the_results": {"notes": ["Where the edges lie is less sure than the gap, since other valleys may come close.", "In HSE06, by the DFT code, at the same positions and without spin–orbit coupling, the layer's gap is 3.78 eV. The crystal's gap in HSE06 is 3.54 eV.", "In the DFT code's r²SCAN+rVV10, the layer's gap is 2.74 eV with spin–orbit coupling and 2.89 eV without. The run with the coupling was started with the spins along the layer's normal.", "The cell given is the layer's magnetic one, with 2 times the area of its chemical cell.", "The remaining notes are on the crystal's structure and ground state.", "The crystal lies 14 meV per atom above another structure of this formula, one built by analogy with a form of SmSI, in space group R-3m."]}, "run_times": {"this_property": ["r²SCAN+rVV10 single point, 5 runs (12 atoms, spin-polarised): from 9 s (48 k-points) to 14 s (16 k-points, cell with vacuum) on 16 vCPUs (AMD EPYC), summing to 61 s.", "r²SCAN+rVV10 relaxation in a fixed cell, 5 runs (12 atoms, 16 k-points, spin-polarised, cell with vacuum): from 17 s to 23 s (both of those: 4 steps) on 16 vCPUs (AMD EPYC), summing to 95 s.", "r²SCAN+rVV10 single point with band energies, 5 runs (12 atoms, spin-polarised, cell with vacuum): from 19 s (9 k-points, bands at 15 k-points) to 40 s (16 k-points, bands at 28 k-points) on 16 vCPUs (AMD EPYC), summing to 2.3 min.", "HSE06 single point with band energies (12 atoms, 9 k-points, bands at 4 k-points, spin-polarised, cell with vacuum): 49 s on 32 vCPUs (AMD EPYC).", "HSE06 single point with band energies (12 atoms, 3×3×3 k-mesh, bands at 3 k-points, spin-polarised): 66 s on 16 vCPUs (AMD EPYC).", "r²SCAN+rVV10+SOC single point with band energies, 2 runs (12 atoms, 9 k-points, cell with vacuum): 4.6 min (bands at 15 k-points) and 9.2 min (with a search for the band edges over many further k-points) on 16 vCPUs (AMD EPYC).", "Together these used 5.7 vCPU-hours."]}}